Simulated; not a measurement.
{"material": "amorphous Ga₂Ti₂O₇ on monolayer WS₂", "family": "amorphous insulators on monolayer channels", "design": {"channel": "WS2", "host": "Ga", "guest": "Ti", "share": 0.5, "nitrogen": 0}, "what": "one periodic stack of amorphous Ga₂Ti₂O₇ and monolayer WS₂, with two interfaces", "formula": "Ga22Ti22W12H8O81S24", "method": "A stack is periodic, with one perfect trigonal prismatic sheet of 12 formula units between the two faces of a film of the insulator. The film was melted and quenched alone by the learned potential PET-MAD, with every mass set to 25 u, and four hydrogens on each face, which extra anions balance (two H₂O in an oxide). Restraints kept it within 21 Å, the anions apart, and each hydrogen on an anion near its face. That potential, with D3's dispersion, laid the sheet on the film and set the stack's height. Then r²SCAN+rVV10 relaxed its atoms for up to about eight steps at Γ, and r²SCAN at one other k-point lined up the sheet and the film's middle by the potentials at their atoms. The insulator's edges are medians over 6 cells of the glass alone, which PET-MAD quenched and r²SCAN relaxed. They are from PBE0 with 1/ε∞ of exact exchange, in one snapshot of PET-MAD's zero-point and 300 K vibrations. The sheet is cut from the 2H crystal, as r²SCAN+rVV10 relaxes that. Its edges are the free sheet's in HSE06, each moved as spin–orbit coupling moves r²SCAN's. The code is our DFT code, but for the crystal, the spin–orbit shifts and the glass's ε∞, which are VASP's.", "check_against_measurements": {"summary": "This method failed its check, against 20 barriers for holes by photoemission on MoS₂ and WS₂ of one or more layers. A change of insulator was 1.31 eV off (root mean square), where 0.5 was allowed and predicting no change gives 1.28. The values were 1.0 eV off, and the worst, one each of TiO₂ and ZnO, 2.5 eV. Three changes of channel on silica were 0.95 eV off, against 0.57. Six conduction edges by internal photoemission were from 0.4 eV too low to 1.4 eV too high. These figures are from before hydrogen was tethered to the anions in the melt. The channel's gap, which the barrier for electrons subtracts, is unchecked, as are the density, the permittivity and the bonds.", "properties": {}}, "caveats": ["The barriers rest on the dipoles of the film's faces, which the potential and the assumed amount of hydrogen set, and the standard errors leave that out. The potential feels no long-range field, and nothing keeps a film unpolarised. So a stack's barriers are for the film's middle, between faces whose own can differ by 2 eV. An insulator that is grown on a sheet may meet it quite differently, and its screening of the sheet's gap isn't included.", "A stack has a gap if r²SCAN gives it over 0.3 eV at its one k-point. The others are averaged in, and the mean is unsound if they are the majority.", "By our own rule, a cell is partly crystallised if its cations' strongest Bragg peak is over half a perfect crystal's. Glassy ones have 0.15 to 0.4 of it, and some lie between.", "The hybrid's gaps of these glasses can miss those of real films by about 2 eV either way. Silica's is 9.9 eV against a measured 8.9 (Afanas'ev and Stesmans, 2000).", "The quick quench leaves defects in some films, such as molecules of water, or silicon with under four anions."], "this_stack": {"electron_barrier_ev": 1.477, "hole_barrier_ev": 1.795, "r2scan_gap_at_one_k_point_ev": 2.352}, "mean_of_all_stacks": {"electron_barrier_ev": 0.601, "hole_barrier_ev": 2.67, "percent_with_a_gap": 100.0}, "partly_crystallised": false, "strongest_bragg_peak_of_the_cations": 0.181, "closest_pair_across_without_hydrogen": {"atoms": "S–O", "angstrom": 3.03}, "hydrogens_on_no_anion": 0, "oxygens_with_two_or_more_hydrogens": 1, "quench_ps": 14.7, "structure_from_learned_potential": {"lattice_angstrom": [[10.97, 0.0, 0.0], [-5.485, 9.5, 0.0], [0.0, 0.0, 24.041]], "sites_fractional": [["W", 0.1672, 0.6897, 0.063], ["S", 0.834, 0.3554, 0.9971], ["S", 0.8315, 0.3567, 0.1259], ["W", 0.3336, 0.0218, 0.0631], ["S", 0.0012, 0.6899, 0.9974], ["S", 0.9992, 0.6877, 0.1277], ["W", 0.1684, 0.189, 0.0639], ["S", 0.834, 0.8558, 0.9984], ["S", 0.8341, 0.8555, 0.1286], ["W", 0.3338, 0.5221, 0.0637], ["S", 0.0007, 0.189, 0.0001], ["S", 0.0003, 0.1902, 0.1281], ["W", 0.5009, 0.855, 0.0634], ["S", 0.1678, 0.5237, 0.9988], ["S", 0.1663, 0.523, 0.1278], ["W", 0.5002, 0.3554, 0.0628], ["S", 0.167, 0.0228, 0.9983], ["S", 0.1674, 0.022, 0.1284], ["W", 0.6675, 0.6887, 0.0634], ["S", 0.3328, 0.3553, 0.9984], ["S", 0.3345, 0.356, 0.1284], ["W", 0.8328, 0.0209, 0.0637], ["S", 0.5012, 0.6881, 0.999], ["S", 0.5004, 0.6884, 0.1286], ["W", 0.6667, 0.1882, 0.0621], ["S", 0.3348, 0.8553, 0.998], ["S", 0.3339, 0.8555, 0.1281], ["W", 0.8334, 0.523, 0.0618], ["S", 0.4999, 0.1881, 0.9977], ["S", 0.5012, 0.189, 0.1275], ["W", 0.0006, 0.8554, 0.0632], ["S", 0.6663, 0.5225, 0.9974], ["S", 0.6674, 0.5215, 0.1276], ["W", 0.0002, 0.3573, 0.063], ["S", 0.6678, 0.0209, 0.9979], ["S", 0.6674, 0.0236, 0.128], ["O", 0.5859, 0.5829, 0.5574], ["O", 0.9023, 0.3314, 0.2354], ["O", 0.9376, 0.3751, 0.8164], ["O", 0.2056, 0.8473, 0.3578], ["Ga", 0.1321, 0.0813, 0.6341], ["O", 0.2547, 0.7356, 0.6985], ["O", 0.7276, 0.4755, 0.7688], ["O", 0.9875, 0.9356, 0.6738], ["Ga", 0.4008, 0.8092, 0.5288], ["Ga", 0.0559, 0.2983, 0.8266], ["Ti", 0.5649, 0.3845, 0.8131], ["O", 0.9825, 0.4661, 0.7171], ["Ga", 0.9002, 0.0122, 0.7177], ["Ti", 0.0445, 0.5364, 0.3967], ["O", 0.7406, 0.4117, 0.545], ["O", 0.0379, 0.4219, 0.5961], ["O", 0.4551, 0.7034, 0.772], ["O", 0.1836, 0.3439, 0.3924], ["O", 0.5837, 0.9039, 0.5461], ["O", 0.8183, 0.0109, 0.591], ["O", 0.6923, 0.6367, 0.3387], ["O", 0.048, 0.6705, 0.6339], ["O", 0.1798, 0.4064, 0.8893], ["O", 0.9056, 0.6431, 0.8404], ["O", 0.0238, 0.9472, 0.3347], ["Ti", 0.9674, 0.8569, 0.5185], ["Ti", 0.9332, 0.2077, 0.5985], ["O", 0.6742, 0.0335, 0.8345], ["O", 0.4951, 0.1062, 0.5418], ["Ti", 0.8433, 0.7195, 0.7902], ["O", 0.9206, 0.1456, 0.7745], ["Ga", 0.5658, 0.553, 0.4818], ["Ti", 0.5804, 0.0958, 0.7963], ["O", 0.7642, 0.6187, 0.6557], ["O", 0.4987, 0.7442, 0.6398], ["O", 0.0809, 0.4815, 0.3252], ["Ga", 0.6853, 0.5075, 0.5919], ["O", 0.8302, 0.882, 0.497], ["Ga", 0.8598, 0.5478, 0.496], ["O", 0.2322, 0.6459, 0.4156], ["Ti", 0.9545, 0.7426, 0.6626], ["Ti", 0.3325, 0.8265, 0.396], ["O", 0.9298, 0.603, 0.3857], ["O", 0.9338, 0.1897, 0.674], ["Ga", 0.129, 0.5008, 0.5314], ["Ti", 0.5755, 0.2245, 0.3327], ["Ga", 0.1156, 0.5487, 0.6607], ["O", 0.4059, 0.5656, 0.3277], ["Ga", 0.7557, 0.993, 0.509], ["O", 0.4757, 0.1941, 0.2695], ["O", 0.5327, 0.0064, 0.6545], ["O", 0.4147, 0.9506, 0.7759], ["O", 0.9728, 0.0855, 0.4215], ["O", 0.5551, 0.6733, 0.4315], ["Ga", 0.4125, 0.5645, 0.6084], ["O", 0.7558, 0.3904, 0.3245], ["O", 0.6573, 0.6643, 0.7672], ["O", 0.4003, 0.3836, 0.4665], ["Ga", 0.3425, 0.3053, 0.3938], ["O", 0.9026, 0.9118, 0.7866], ["O", 0.6809, 0.008, 0.4399], ["O", 0.5515, 0.2219, 0.8373], ["Ti", 0.8956, 0.309, 0.3109], ["O", 0.2545, 0.4948, 0.6647], ["O", 0.6941, 0.2036, 0.7324], ["Ti", 0.4449, 0.1149, 0.461], ["O", 0.4936, 0.5293, 0.6809], ["O", 0.2094, 0.4195, 0.2406], ["O", 0.7205, 0.5454, 0.4501], ["Ti", 0.2297, 0.4269, 0.3159], ["O", 0.1584, 0.6538, 0.8085], ["Ti", 0.5719, 0.7043, 0.3598], ["O", 0.9633, 0.1914, 0.3122], ["O", 0.3683, 0.9041, 0.469], ["O", 0.4745, 0.8207, 0.3572], ["O", 0.3536, 0.3796, 0.5834], ["O", 0.5348, 0.5005, 0.8595], ["O", 0.7264, 0.904, 0.3427], ["O", 0.7039, 0.8068, 0.8643], ["Ti", 0.1306, 0.946, 0.3892], ["O", 0.5355, 0.3498, 0.372], ["Ga", 0.6422, 0.9279, 0.6247], ["O", 0.0908, 0.1779, 0.5781], ["O", 0.2036, 0.2125, 0.6892], ["O", 0.3204, 0.6186, 0.5434], ["Ti", 0.2954, 0.3823, 0.7159], ["O", 0.3918, 0.6532, 0.8789], ["Ga", 0.8177, 0.991, 0.8336], ["O", 0.0181, 0.536, 0.4824], ["Ti", 0.5463, 0.6667, 0.8369], ["O", 0.9753, 0.1328, 0.8738], ["O", 0.484, 0.0568, 0.3819], ["O", 0.9246, 0.3361, 0.4019], ["Ga", 0.6317, 0.2016, 0.6588], ["O", 0.2964, 0.8443, 0.5803], ["O", 0.4482, 0.3501, 0.7556], ["O", 0.1398, 0.3512, 0.4979], ["O", 0.7541, 0.2136, 0.6048], ["Ga", 0.5673, 0.7199, 0.7101], ["O", 0.8795, 0.6809, 0.5475], ["Ti", 0.3077, 0.0185, 0.5697], ["Ga", 0.9175, 0.025, 0.3476], ["O", 0.623, 0.2389, 0.4589], ["Ti", 0.7316, 0.5174, 0.3716], ["O", 0.2026, 0.3778, 0.7773], ["O", 0.8565, 0.1971, 0.5116], ["O", 0.101, 0.9412, 0.5762], ["O", 0.2859, 0.2803, 0.3168], ["O", 0.2911, 0.1169, 0.4096], ["Ti", 0.9801, 0.5552, 0.7921], ["Ga", 0.3217, 0.758, 0.7707], ["O", 0.295, 0.1333, 0.5135], ["Ga", 0.6994, 0.2281, 0.5309], ["O", 0.7031, 0.149, 0.3215], ["Ti", 0.2586, 0.2831, 0.5279], ["O", 0.3085, 0.0492, 0.6438], ["O", 0.0556, 0.8551, 0.4549], ["Ga", 0.89, 0.2775, 0.7352], ["O", 0.6003, 0.3492, 0.6479], ["Ga", 0.3433, 0.8906, 0.6572], ["Ga", 0.618, 0.4704, 0.7062], ["Ti", 0.6321, 0.9992, 0.372], ["O", 0.9627, 0.7084, 0.738], ["Ti", 0.0177, 0.2583, 0.4382], ["O", 0.7116, 0.9071, 0.6984], ["H", 0.9047, 0.2571, 0.2149], ["H", 0.4953, 0.1837, 0.2312], ["H", 0.3473, 0.2734, 0.2896], ["H", 0.1246, 0.4139, 0.226], ["H", 0.2573, 0.5087, 0.882], ["H", 0.3914, 0.7257, 0.9013], ["H", 0.9729, 0.1459, 0.9137], ["H", 0.2293, 0.3632, 0.9059]]}, "structure_after_r2scan": {"lattice_angstrom": [[10.97, 0.0, 0.0], [-5.485, 9.5, 0.0], [0.0, 0.0, 24.041]], "sites_fractional": [["W", 0.1863, 0.7502, 0.0613], ["S", 0.8529, 0.4169, 0.9952], ["S", 0.8528, 0.4185, 0.1259], ["W", 0.353, 0.0833, 0.0612], ["S", 0.0204, 0.7511, 0.9957], ["S", 0.0192, 0.7497, 0.1263], ["W", 0.1874, 0.2498, 0.0616], ["S", 0.8527, 0.9164, 0.9962], ["S", 0.8529, 0.9158, 0.127], ["W", 0.3526, 0.5834, 0.0615], ["S", 0.0183, 0.2487, 0.9976], ["S", 0.0199, 0.2502, 0.1262], ["W", 0.5196, 0.9171, 0.0619], ["S", 0.1864, 0.584, 0.996], ["S", 0.1858, 0.5836, 0.1268], ["W", 0.5203, 0.4172, 0.0609], ["S", 0.1866, 0.0836, 0.9959], ["S", 0.1868, 0.0833, 0.1269], ["W", 0.6865, 0.7498, 0.0615], ["S", 0.3532, 0.417, 0.9962], ["S", 0.3543, 0.417, 0.1265], ["W", 0.8516, 0.0819, 0.062], ["S", 0.5202, 0.7512, 0.997], ["S", 0.5195, 0.7496, 0.127], ["W", 0.687, 0.2505, 0.061], ["S", 0.3535, 0.9167, 0.9961], ["S", 0.3523, 0.9167, 0.1268], ["W", 0.8529, 0.5838, 0.0605], ["S", 0.5199, 0.25, 0.9958], ["S", 0.5203, 0.2504, 0.1262], ["W", 0.02, 0.9171, 0.0614], ["S", 0.6862, 0.5839, 0.9954], ["S", 0.6867, 0.583, 0.1264], ["W", 0.0192, 0.4178, 0.0612], ["S", 0.6861, 0.0827, 0.9962], ["S", 0.686, 0.0841, 0.1271], ["O", 0.5778, 0.5661, 0.5584], ["O", 0.9005, 0.3145, 0.2359], ["O", 0.9201, 0.3505, 0.8171], ["O", 0.2123, 0.851, 0.3595], ["Ga", 0.0934, 0.0654, 0.6297], ["O", 0.2449, 0.703, 0.6985], ["O", 0.7083, 0.4273, 0.7721], ["O", 0.9692, 0.9112, 0.6718], ["Ga", 0.3934, 0.7899, 0.5294], ["Ga", 0.0407, 0.2776, 0.8254], ["Ti", 0.5453, 0.341, 0.8139], ["O", 0.9658, 0.44, 0.717], ["Ga", 0.8876, 0.9903, 0.7186], ["Ti", 0.0431, 0.5298, 0.3983], ["O", 0.7383, 0.4091, 0.5504], ["O", 0.0286, 0.4056, 0.5954], ["O", 0.4416, 0.663, 0.7715], ["O", 0.2048, 0.3575, 0.3885], ["O", 0.5777, 0.8688, 0.544], ["O", 0.8121, 0.9945, 0.5916], ["O", 0.6972, 0.6322, 0.3391], ["O", 0.0364, 0.6519, 0.6364], ["O", 0.1682, 0.3884, 0.8876], ["O", 0.8934, 0.6204, 0.8422], ["O", 0.0238, 0.9318, 0.3312], ["Ti", 0.9813, 0.8655, 0.519], ["Ti", 0.9123, 0.1965, 0.5992], ["O", 0.6544, 0.9883, 0.8363], ["O", 0.4965, 0.0891, 0.5454], ["Ti", 0.8334, 0.7085, 0.7968], ["O", 0.9009, 0.122, 0.7758], ["Ga", 0.5629, 0.5422, 0.4823], ["Ti", 0.5642, 0.0565, 0.798], ["O", 0.748, 0.5903, 0.6569], ["O", 0.4836, 0.7163, 0.6399], ["O", 0.0812, 0.4748, 0.3254], ["Ga", 0.6489, 0.4697, 0.5977], ["O", 0.8436, 0.8879, 0.4952], ["Ga", 0.8585, 0.5472, 0.502], ["O", 0.2299, 0.6386, 0.4172], ["Ti", 0.937, 0.7175, 0.6651], ["Ti", 0.3326, 0.8202, 0.3977], ["O", 0.9348, 0.6032, 0.386], ["O", 0.9208, 0.1645, 0.6752], ["Ga", 0.1165, 0.4792, 0.5292], ["Ti", 0.5815, 0.2198, 0.3355], ["Ga", 0.1013, 0.5257, 0.6615], ["O", 0.4131, 0.5703, 0.3186], ["Ga", 0.7519, 0.9828, 0.5105], ["O", 0.483, 0.1867, 0.2715], ["O", 0.5374, 0.9739, 0.6548], ["O", 0.4032, 0.9119, 0.7743], ["O", 0.0055, 0.0784, 0.4174], ["O", 0.5517, 0.658, 0.4294], ["Ga", 0.3915, 0.5382, 0.6085], ["O", 0.7624, 0.3837, 0.3285], ["O", 0.6522, 0.6302, 0.7633], ["O", 0.3955, 0.374, 0.4666], ["Ga", 0.3526, 0.3036, 0.3919], ["O", 0.9061, 0.9005, 0.7864], ["O", 0.7007, 0.0137, 0.4389], ["O", 0.5268, 0.1763, 0.839], ["Ti", 0.8983, 0.3039, 0.3122], ["O", 0.2373, 0.4637, 0.6643], ["O", 0.6713, 0.1678, 0.7346], ["Ti", 0.4407, 0.1041, 0.464], ["O", 0.4777, 0.4992, 0.6805], ["O", 0.1967, 0.4061, 0.2373], ["O", 0.7229, 0.5405, 0.4523], ["Ti", 0.2368, 0.4289, 0.3108], ["O", 0.1408, 0.6267, 0.8076], ["Ti", 0.5743, 0.6975, 0.358], ["O", 0.9665, 0.1853, 0.3197], ["O", 0.372, 0.8941, 0.4706], ["O", 0.4765, 0.815, 0.3604], ["O", 0.3437, 0.3581, 0.5823], ["O", 0.5264, 0.469, 0.8582], ["O", 0.7269, 0.8948, 0.3423], ["O", 0.7125, 0.7707, 0.857], ["Ti", 0.1319, 0.9472, 0.3894], ["O", 0.542, 0.3492, 0.3727], ["Ga", 0.6378, 0.8941, 0.6237], ["O", 0.0735, 0.1668, 0.5726], ["O", 0.1955, 0.1844, 0.6846], ["O", 0.307, 0.5972, 0.544], ["Ti", 0.2819, 0.353, 0.7148], ["O", 0.3984, 0.6371, 0.879], ["Ga", 0.811, 0.9684, 0.8343], ["O", 0.0105, 0.5272, 0.4837], ["Ti", 0.5399, 0.6335, 0.8352], ["O", 0.9651, 0.1133, 0.8745], ["O", 0.4907, 0.0544, 0.3846], ["O", 0.9289, 0.3288, 0.4037], ["Ga", 0.5995, 0.165, 0.6617], ["O", 0.2933, 0.8277, 0.582], ["O", 0.4311, 0.322, 0.7568], ["O", 0.1298, 0.334, 0.4928], ["O", 0.745, 0.2099, 0.6124], ["Ga", 0.5552, 0.6887, 0.7091], ["O", 0.8956, 0.6932, 0.5478], ["Ti", 0.3142, 0.0084, 0.5777], ["Ga", 0.9184, 0.0088, 0.3465], ["O", 0.6138, 0.2379, 0.4639], ["Ti", 0.7373, 0.5153, 0.3738], ["O", 0.1853, 0.3489, 0.775], ["O", 0.8369, 0.1845, 0.5199], ["O", 0.1148, 0.9444, 0.5808], ["O", 0.2939, 0.2807, 0.3148], ["O", 0.2954, 0.1157, 0.4103], ["Ti", 0.9597, 0.5297, 0.7925], ["Ga", 0.3077, 0.7191, 0.7716], ["O", 0.3032, 0.1263, 0.517], ["Ga", 0.6916, 0.2237, 0.536], ["O", 0.7059, 0.1421, 0.3222], ["Ti", 0.252, 0.2662, 0.5252], ["O", 0.3447, 0.0354, 0.6507], ["O", 0.0682, 0.8573, 0.4562], ["Ga", 0.8682, 0.2509, 0.7346], ["O", 0.5779, 0.3214, 0.6522], ["Ga", 0.3482, 0.8589, 0.6586], ["Ga", 0.6093, 0.451, 0.7116], ["Ti", 0.6354, 0.9936, 0.3729], ["O", 0.9395, 0.6814, 0.7406], ["Ti", 0.0383, 0.2538, 0.4267], ["O", 0.7021, 0.8722, 0.6982], ["H", 0.8701, 0.2268, 0.2164], ["H", 0.515, 0.2002, 0.2334], ["H", 0.3517, 0.2678, 0.2875], ["H", 0.1001, 0.3717, 0.2252], ["H", 0.245, 0.4889, 0.8803], ["H", 0.4101, 0.7181, 0.8991], ["H", 0.965, 0.13, 0.9139], ["H", 0.2176, 0.3435, 0.9032]]}, "definitions": "The barrier for holes is the channel's valence edge less the insulator's, and that for electrons is the insulator's conduction edge less the channel's. By our own rule, the glass's valence edge passes over one filled level for every 20 anions, which in oxides usually puts it 0.2 to 0.7 eV under the highest, and with nitrogen can put it further. Its conduction edge passes over up to as many empty levels that are spread over fewer than ten atoms.", "run_times": ["r²SCAN and HSE06 on the channel in our DFT code, 2 runs (3 to 12 atoms): 22 to 28 s each on 16 vCPUs (AMD EPYC, Intel Xeon).", "melt, quench and vibrations of the glass with PET-MAD, 6 runs (110 atoms): 2,395 to 4,242 s each on 4 vCPUs (AMD EPYC).", "r²SCAN relaxation of the glass in our DFT code, 6 runs (110 atoms): 220 to 949 s each on 16 vCPUs (AMD EPYC, Intel Xeon).", "levels of the glass in our DFT code, once with HSE06 and twice with dielectric-dependent PBE0, 6 runs (110 atoms): 337 to 811 s each on 16 vCPUs (AMD EPYC, Intel Xeon).", "melt and quench of the film with PET-MAD, 16 runs (133 atoms): 2,153 to 2,574 s each on 4 vCPUs (AMD EPYC).", "relaxation of the sheet on the film with PET-MAD and D3, 16 runs (169 atoms): 456 to 1,053 s each on 4 vCPUs (AMD EPYC).", "r²SCAN+rVV10 relaxation of the stack in our DFT code, 16 runs (169 atoms): 63 to 134 s each on 16 vCPUs (AMD EPYC, Intel Xeon)."]}